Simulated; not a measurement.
{"formula": "BaNiF6", "space_group": "R-3m", "property": "Bader charges", "method": {"name": "r²SCAN+U (U = 2.4 eV on Ni), with Bader's analysis of the density", "program": "our DFT code", "known_error": "In our tests on over 100 crystals, our DFT code's and VASP's mean charges of an element differed by 0.01 e in the median, and by about 0.3 e at most, in perchlorates, where our DFT code's match a calculation with all the electrons."}, "notes": ["A Bader charge is not an oxidation state: in a salt it's usually smaller, and in an alloy it also counts how the atoms share the space.", "Our own script averages the atoms' charges, and gives any maximum of the density on a bond between two like atoms of a non-metal or metalloid to those atoms.", "The remaining notes are on the crystal's structure and ground state.", "In a compound of low-spin Fe, Co or Ni without moments, the gap in r²SCAN+U can be too wide as well as too narrow."], "caution": "The crystal's structure or ground state is in some doubt; see the notes after the results.", "values": {"mean_charges_e": {"Ba": 1.79, "Ni": 1.89, "F": -0.61}, "mean_basin_volumes_Å3": {"Ba": 22.6, "Ni": 6.0, "F": 13.2}}, "structure": {"cell": {"a": 7.32, "c": 6.965}, "sites": [["Ba", "3a", 0, 0, 0], ["Ni", "3b", 0, 0, 0.5], ["F", "18h", 0.1126, 0.8874, 0.6517]], "relaxed_in": "r²SCAN+U (U = 2.4 eV on Ni)", "starting_structure": "a calculated one from the Materials Project"}, "ground_state": {"method": "r²SCAN+U", "program": "our DFT code", "energy_above_hull_meV_per_atom": 0, "magnetic_order": "none"}, "notes_on_the_results": {"notes": ["The remaining notes are on the crystal's structure and ground state.", "Learned potentials relaxed some other structures of this formula and put them higher, and DFT didn't calculate them, so one may still be lower."]}, "run_times": {"this_property": ["Our DFT code, r²SCAN+U single point with Bader charges (8 atoms, 325 k-points): 9 s on 4 vCPUs (AMD EPYC)."]}}